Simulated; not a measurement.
{"material": "amorphous SiO₂/largely crystalline HfO₂ with an oxide layer of 75% Al and 25% Ba", "family": "dipole layers between amorphous silica and largely crystalline hafnia", "design": {"dopant": "Ba", "codopant": "Al", "share": 75}, "added_cations_1e14_per_cm2": {"Al": 5.44, "Ba": 1.81}, "method": "Learned potentials made this structure. NEP89 quenched the two films, and PET-MAD relaxed them, and then, with every mass set to 25 u, melted the middle of the stack at 5000 K, held it at 3200 K for 4.5 ps, cooled it to 1400 K in 9 ps and then to 100 K, and relaxed it. r²SCAN at 500 eV (PAW, Γ point, dipole correction) then relaxed it for up to 12 steps, towards 0.12 eV/Å. Atoms tagged 0 stayed where the potentials put them, and those tagged 2 moved as one body. The undoped stacks' and crystalline oxides' values were calculated beforehand in the DFT code, with the same PAW files. A threshold shift is the vacuum step of a blank, which is the same stack with a layer of HfO₂, less this stack's.", "check_against_measurements": "This method missed its check: for six elements, differences between mean shifts were 0.32 V off, where 0.25 was allowed and predicting no change gives 0.44. That supports a large change's direction, and not its size. The other quantities are unchecked. Measured with Al alone, in other stacks: +40 mV for each 10¹⁴/cm² (Suarez-Segovia et al., IEEE Electron Device Letters), and +0.12 V for 0.56 nm of its oxide (Zheng et al., IEEE Transactions on Electron Devices, 2022). No measured shift was compared for Ba.", "limits": "There is no silicon channel, gate metal or fixed charge, and the layer was put at the interface by hand. The potentials have no explicit long-range electrostatics. PET-MAD's energies favour large dipoles more than r²SCAN's do, so it probably exaggerates differences between layers. The slab's free faces can set its gap. The melt's height is fixed by an assumed volume for each oxide, which the added thickness mostly repeats.", "note": "This is one small glass. Its step scatters from glass to glass by 0.6 to 1.2 V, depending on the layer, so only the mean of many is a prediction. A state's shares are as the DFT code divides it among the atoms, and another division would give other shares.", "zero_of_the_shifts": "The blank only adds HfO₂ to HfO₂, which should shift nothing, yet its vacuum step lies 0.26 ± 0.05 V from that of the stack with no layer, for an unknown cause. So the zero of these shifts is unsure by about that much, and those from the blank were mostly more negative than the measured ones.", "threshold_shift_of_all_cells_V": {"mean": -0.43, "standard_error": 0.08, "cells": 127, "mean_from_the_stack_with_no_layer": -0.165}, "r2SCAN": {"vacuum_step_hafnia_less_silica_eV": -1.436, "slab_gap_eV": 4.402, "highest_filled_state_shares": {"O": 0.94, "Si": 0.04, "Hf": 0.0, "Ba": 0.01, "Al": 0.0}, "lowest_empty_state_shares": {"O": 0.39, "Si": 0.0, "Hf": 0.61, "Ba": 0.0, "Al": 0.0}, "threshold_shift_V": 0.291, "largest_force_left_eV_per_angstrom": 0.106, "dopants": {"Al": {"effective_coordination_number": 3.97, "oxygen_bond_angstrom": 1.764, "share_of_its_oxygens_on_Si": 0.5, "share_of_its_oxygens_on_Hf": 0.5}, "Ba": {"effective_coordination_number": 5.7, "oxygen_bond_angstrom": 2.816, "share_of_its_oxygens_on_Si": 0.91, "share_of_its_oxygens_on_Hf": 0.18}}, "Si_O_Si_bridges": 39, "oxygens_on_one_Si": 18, "O_O_bonds": 0}, "structure_from_the_learned_potentials": {"cell_angstrom": [10.5, 10.5, 29.0], "elements": "O O O O O O O O O Si O O Si Si O Si Si Si O O O O O O O Si O O O O O Si O O O O O O O O O O Si Si Si O Si O O O Si O O O Si Si O O Si Si Si O Si O Si Si O O Si O Si Si O Hf O O Hf Hf Hf O O Hf Hf O O O O Hf O O O O Hf Hf Hf Hf Hf O O O O Hf Hf O O O Hf O Hf O O O Hf Hf O O Hf O O Hf O Hf O O O Hf Hf O O O O O O Hf O O O O O O O O O O Ba Al Ba O O Al O Al Al O O O O Al O Al O O O", "tags": "0110111011010100010100100010011100100001110011011111110100010000010011112111221212211112112211111122211222221222112122222212122111112212221211111111111111111111111", "positions_angstrom": [[2.528, 2.356, 7.874], [2.398, 0.596, 11.871], [5.772, 5.518, 17.73], [9.384, 2.866, 5.602], [3.724, 9.906, 16.384], [2.389, 8.146, 11.188], [8.857, 6.754, 12.182], [5.701, 1.542, 8.26], [4.126, 1.76, 10.251], [2.373, 8.623, 9.626], [9.777, 0.232, 5.871], [10.169, 7.74, 10.071], [1.121, 2.605, 8.648], [8.632, 6.756, 16.423], [4.651, 5.591, 5.332], [5.046, 5.304, 8.486], [5.757, 1.38, 6.647], [10.127, 9.299, 9.716], [10.267, 6.33, 7.687], [5.564, 10.384, 18.073], [6.161, 8.542, 7.989], [0.676, 4.146, 8.492], [5.782, 1.944, 12.824], [8.3, 8.687, 6.32], [2.06, 7.514, 8.472], [2.782, 2.344, 6.256], [3.175, 3.077, 12.235], [6.246, 7.569, 5.546], [6.214, 5.723, 7.454], [9.128, 9.984, 10.771], [1.197, 9.758, 9.59], [9.894, 6.453, 11.043], [2.756, 3.814, 5.568], [6.211, 10.37, 6.172], [4.897, 4.635, 13.69], [10.495, 1.789, 7.807], [9.468, 9.701, 8.326], [2.093, 6.323, 6.163], [4.251, 1.66, 6.034], [3.876, 9.109, 9.267], [1.459, 2.33, 10.195], [5.927, 8.553, 10.814], [6.706, 8.83, 6.492], [8.045, 3.649, 6.188], [2.76, 1.998, 11.132], [6.448, 2.767, 16.84], [3.29, 5.213, 6.15], [7.552, 9.869, 13.138], [10.018, 3.98, 15.37], [4.928, 6.62, 9.437], [3.783, 5.708, 14.157], [5.365, 4.031, 9.415], [6.789, 2.315, 10.484], [10.223, 10.015, 13.13], [1.117, 7.121, 7.201], [7.787, 10.331, 14.759], [1.428, 1.684, 5.607], [7.371, 4.934, 5.36], [9.78, 4.975, 8.453], [1.87, 7.12, 12.353], [6.162, 5.963, 5.849], [6.855, 2.518, 6.211], [9.676, 9.382, 6.755], [8.59, 4.231, 7.628], [10.389, 1.69, 6.175], [5.301, 8.269, 9.381], [3.717, 4.89, 7.681], [0.492, 8.458, 6.51], [7.133, 2.382, 12.056], [9.319, 5.312, 9.976], [5.443, 2.403, 9.585], [8.853, 10.367, 12.284], [3.595, 9.004, 23.668], [5.094, 1.397, 16.387], [0.116, 0.456, 19.83], [7.199, 5.286, 19.937], [1.846, 2.603, 23.238], [1.846, 7.852, 23.236], [1.795, 5.064, 19.315], [7.098, 6.563, 23.604], [8.773, 9.145, 15.223], [3.595, 5.188, 22.137], [5.346, 7.851, 23.236], [1.667, 3.166, 19.15], [2.025, 0.098, 14.463], [7.11, 7.801, 19.624], [3.704, 5.304, 19.985], [0.1, 10.438, 22.137], [6.328, 0.012, 15.409], [8.553, 1.265, 14.874], [0.094, 3.753, 23.662], [5.345, 9.318, 21.848], [9.28, 2.824, 13.952], [7.328, 3.982, 18.156], [5.317, 1.257, 19.562], [2.033, 1.299, 19.368], [5.33, 6.484, 19.5], [8.756, 0.096, 17.996], [0.097, 6.564, 23.604], [3.597, 1.313, 23.61], [1.847, 4.067, 21.846], [10.43, 9.488, 18.059], [0.816, 5.349, 15.701], [8.848, 9.322, 21.844], [1.848, 1.341, 21.656], [8.849, 6.593, 21.65], [8.846, 2.601, 23.231], [0.097, 9.005, 23.662], [8.723, 1.494, 19.543], [7.093, 3.752, 23.657], [5.343, 1.339, 21.65], [7.097, 1.312, 23.601], [7.232, 9.242, 18.305], [8.942, 6.678, 19.512], [5.346, 6.59, 21.653], [4.024, 1.939, 18.194], [5.344, 2.602, 23.231], [8.845, 4.07, 21.843], [8.852, 1.342, 21.648], [0.096, 5.187, 22.136], [1.849, 6.589, 21.653], [7.096, 10.436, 22.135], [1.506, 5.626, 17.49], [3.596, 3.754, 23.664], [4.472, 6.7, 15.226], [7.095, 5.187, 22.136], [3.596, 10.436, 22.142], [4.121, 7.894, 18.85], [7.779, 3.702, 12.755], [9.954, 6.844, 15.461], [1.512, 0.32, 17.68], [3.59, 0.229, 20.081], [1.849, 9.316, 21.844], [8.847, 7.854, 23.232], [10.344, 8.131, 19.446], [3.596, 6.562, 23.608], [0.096, 1.312, 23.608], [5.344, 4.068, 21.842], [7.13, 0.074, 20.001], [7.097, 9.003, 23.661], [6.836, 2.59, 19.579], [8.743, 8.014, 17.513], [10.458, 5.374, 20.03], [3.352, 6.595, 12.845], [6.551, 6.112, 11.966], [5.81, 6.57, 16.301], [4.598, 9.851, 12.83], [8.729, 5.611, 17.631], [0.416, 2.227, 13.208], [4.508, 8.98, 17.574], [7.359, 6.419, 15.529], [2.055, 10.17, 16.081], [1.161, 0.673, 13.136], [8.502, 1.468, 12.209], [1.128, 7.745, 13.642], [4.107, 2.105, 14.922], [5.988, 8.166, 17.041], [4.426, 2.956, 13.445], [0.885, 6.04, 11.633], [10.382, 8.567, 14.635], [0.747, 8.964, 16.217], [2.426, 5.023, 14.689], [9.072, 3.028, 18.461]]}, "structure_after_r2SCAN": {"cell_angstrom": [10.5, 10.5, 29.0], "elements": "O O O O O O O O O Si O O Si Si O Si Si Si O O O O O O O Si O O O O O Si O O O O O O O O O O Si Si Si O Si O O O Si O O O Si Si O O Si Si Si O Si O Si Si O O Si O Si Si O Hf O O Hf Hf Hf O O Hf Hf O O O O Hf O O O O Hf Hf Hf Hf Hf O O O O Hf Hf O O O Hf O Hf O O O Hf Hf O O Hf O O Hf O Hf O O O Hf Hf O O O O O O Hf O O O O O O O O O O Ba Al Ba O O Al O Al Al O O O O Al O Al O O O", "tags": "0110111011010100010100100010011100100001110011011111110100010000010011112111221212211112112211111122211222221222112122222212122111112212221211111111111111111111111", "positions_angstrom": [[2.528, 2.356, 7.874], [2.429, 0.522, 11.85], [5.851, 5.295, 17.723], [9.384, 2.866, 5.602], [3.771, 9.706, 16.371], [2.416, 8.096, 11.191], [8.916, 6.746, 12.198], [5.701, 1.542, 8.26], [4.141, 1.758, 10.258], [2.384, 8.604, 9.638], [9.777, 0.232, 5.871], [10.203, 7.71, 10.059], [1.121, 2.605, 8.648], [8.7, 6.496, 16.43], [4.651, 5.591, 5.332], [5.046, 5.304, 8.486], [5.757, 1.38, 6.647], [10.139, 9.27, 9.705], [10.267, 6.33, 7.687], [5.64, 10.154, 18.048], [6.161, 8.542, 7.989], [0.676, 4.146, 8.492], [5.814, 1.859, 12.814], [8.3, 8.687, 6.32], [2.06, 7.514, 8.472], [2.782, 2.344, 6.256], [3.177, 2.988, 12.282], [6.246, 7.569, 5.546], [6.214, 5.723, 7.454], [9.126, 9.93, 10.756], [1.206, 9.739, 9.602], [9.93, 6.432, 11.039], [2.756, 3.814, 5.568], [6.211, 10.37, 6.172], [4.958, 4.535, 13.637], [10.495, 1.789, 7.807], [9.468, 9.701, 8.326], [2.093, 6.323, 6.163], [4.251, 1.66, 6.034], [3.889, 9.101, 9.294], [1.475, 2.306, 10.192], [5.976, 8.51, 10.798], [6.706, 8.83, 6.492], [8.045, 3.649, 6.188], [2.765, 1.947, 11.141], [6.466, 2.51, 16.921], [3.29, 5.213, 6.15], [7.593, 9.751, 13.132], [10.121, 3.784, 15.388], [4.918, 6.618, 9.43], [3.834, 5.591, 14.118], [5.379, 4.031, 9.416], [6.805, 2.308, 10.486], [10.262, 9.896, 13.097], [1.117, 7.121, 7.201], [7.836, 10.185, 14.756], [1.428, 1.684, 5.607], [7.371, 4.934, 5.36], [9.78, 4.975, 8.453], [1.92, 7.035, 12.334], [6.162, 5.963, 5.849], [6.855, 2.518, 6.211], [9.676, 9.382, 6.755], [8.59, 4.231, 7.628], [10.389, 1.69, 6.175], [5.312, 8.256, 9.377], [3.717, 4.89, 7.681], [0.492, 8.458, 6.51], [7.164, 2.316, 12.055], [9.311, 5.309, 9.976], [5.454, 2.401, 9.589], [8.887, 10.27, 12.282], [3.674, 8.731, 23.667], [5.105, 1.19, 16.384], [0.193, 0.182, 19.826], [7.262, 5.018, 19.941], [1.925, 2.331, 23.237], [1.926, 7.58, 23.235], [1.869, 4.813, 19.327], [7.177, 6.29, 23.604], [8.813, 8.985, 15.205], [3.674, 4.916, 22.136], [5.425, 7.579, 23.236], [1.739, 2.916, 19.179], [2.053, -0.004, 14.475], [7.184, 7.531, 19.602], [3.784, 5.05, 19.981], [0.178, 10.166, 22.136], [6.365, -0.138, 15.382], [8.604, 1.117, 14.873], [0.173, 3.481, 23.66], [5.424, 9.046, 21.847], [9.321, 2.688, 13.954], [7.4, 3.721, 18.194], [5.394, 1.002, 19.557], [2.129, 1.047, 19.352], [5.4, 6.237, 19.494], [8.823, -0.162, 17.995], [0.176, 6.292, 23.603], [3.676, 1.041, 23.609], [1.926, 3.795, 21.845], [10.503, 9.248, 18.058], [0.902, 5.161, 15.706], [8.927, 9.05, 21.843], [1.927, 1.068, 21.655], [8.928, 6.321, 21.649], [8.925, 2.329, 23.23], [0.176, 8.733, 23.661], [8.8, 1.224, 19.541], [7.172, 3.479, 23.656], [5.422, 1.067, 21.649], [7.176, 1.04, 23.6], [7.297, 8.988, 18.295], [9.025, 6.42, 19.518], [5.425, 6.318, 21.652], [4.044, 1.677, 18.227], [5.423, 2.33, 23.23], [8.924, 3.798, 21.842], [8.931, 1.07, 21.647], [0.174, 4.915, 22.135], [1.928, 6.317, 21.652], [7.175, 10.163, 22.134], [1.6, 5.382, 17.498], [3.675, 3.482, 23.663], [4.513, 6.529, 15.242], [7.174, 4.915, 22.135], [3.675, 10.164, 22.141], [4.224, 7.655, 18.803], [7.835, 3.619, 12.764], [10.012, 6.63, 15.459], [1.567, 0.093, 17.667], [3.678, -0.036, 20.085], [1.928, 9.044, 21.843], [8.926, 7.582, 23.232], [10.421, 7.866, 19.426], [3.675, 6.29, 23.607], [0.175, 1.04, 23.607], [5.423, 3.796, 21.841], [7.199, -0.194, 19.996], [7.176, 8.731, 23.66], [6.918, 2.331, 19.615], [8.808, 7.775, 17.487], [10.528, 5.111, 20.03], [3.405, 6.505, 12.821], [6.628, 5.998, 11.87], [5.873, 6.342, 16.29], [4.678, 9.781, 12.75], [8.808, 5.361, 17.641], [0.427, 2.088, 13.167], [4.588, 8.757, 17.526], [7.427, 6.159, 15.536], [2.097, 9.968, 16.061], [1.201, 0.546, 13.129], [8.502, 1.367, 12.209], [1.177, 7.626, 13.635], [4.168, 2.014, 14.946], [6.071, 7.957, 16.983], [4.459, 2.853, 13.457], [0.924, 5.982, 11.587], [10.401, 8.369, 14.635], [0.802, 8.754, 16.194], [2.482, 4.884, 14.634], [9.134, 2.755, 18.449]]}, "run_times": ["melt and quench of 2 cells with the learned potential PET-MAD, 64 runs (163 atoms): 2,420 to 5,878 s each on 4 vCPUs (AMD EPYC, Intel Xeon).", "r²SCAN relaxation, 127 runs (163 atoms): 106 to 1,000 s each on 16 vCPUs (AMD EPYC, Intel Xeon).", "HSE06 single point, 4 runs (163 atoms): 404 to 1,352 s each on 16 vCPUs (AMD EPYC, Intel Xeon)."]}